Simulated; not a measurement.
{"formula": "LaAg2F6", "space_group": "C2/m", "property": "electric field gradients and quadrupole couplings", "method": {"name": "r²SCAN", "program": "dft", "known_error": "In our tests on 74 crystals, none a known magnet or with a U, 83 quadrupole couplings lay typically 10% from the measured ones, but small ones can be far off, and in four salts with nearly degenerate d orbitals Fe's Mössbauer splittings were mostly 1.6 to 3 times too large."}, "notes": ["The gradients are for atoms at rest. Vzz is the tensor's principal value of largest size. A coupling is the size of eQVzz/h, for the isotope's tabulated quadrupole moment Q (Stone, IAEA, INDC(NDS)-0833, 2021). A site's number counts its element's sites in the structure's order.", "The gradients are those of the magnetic state, whose order, uneven filling of the orbitals or slight distortion can give a site a gradient or an asymmetry that the structure's symmetry forbids. Where it makes a site's atoms differ, the largest is given. An NQR line leaves out the hyperfine field of that order, which would split it.", "The remaining notes are on the crystal's structure and ground state.", "Without a U, r²SCAN can turn an insulating oxide or halide with moments into a metal.", "r²SCAN can give a metal moments that are too large, or that the real one lacks, and can choose the wrong order."], "caution": "Some of these results are doubtful; see the notes after them.", "structure": {"cell": {"a": 13.498, "b": 4.463, "c": 4.557, "beta": 103.37}, "sites": [["Ag", "4i", 0.2531, 0, 0.6944], ["La", "2a", 0, 0, 0], ["F", "4i", 0.0908, 0, 0.5759], ["F", "4i", 0.1939, 0, 0.1395], ["F", "4i", 0.4155, 0, 0.8415]], "relaxed_in": "r²SCAN", "starting_structure": "a calculated one from the Alexandria database"}, "values": {"sites": {"Ag": {"Vzz_1e21_V_per_m2": 3.84, "asymmetry": 0.91}, "La": {"Vzz_1e21_V_per_m2": -5.64, "asymmetry": 0.25, "Vzz_axis": "towards a neighbouring F", "isotope": "139La", "quadrupole_coupling_size_MHz": 28.1, "highest_NQR_line_MHz": 5.99}, "F1": {"Vzz_1e21_V_per_m2": 7.29, "asymmetry": 0.57}, "F2": {"Vzz_1e21_V_per_m2": -0.9, "asymmetry": 0.62}, "F3": {"Vzz_1e21_V_per_m2": 6.62, "asymmetry": 0.63}}}, "ground_state": {"method": "r²SCAN", "program": "dft", "energy_above_hull_meV_per_atom": 88, "magnetic_order": "ferromagnetic"}, "notes_on_the_results": {"notes": ["At Ag, F1, F2 and F3, a coarser mesh of k-points may change the gradient by up to a quarter, or by 0.04 × 10²¹ V/m² where it is small.", "Where the asymmetry is near 1, Vzz's sign and axis say little."]}, "run_times": {"this_property": ["r²SCAN single point with electric field gradients, 2 runs (9 atoms, spin-polarised): 89 s (1,600 k-points) and 2.8 min (3,240 k-points) on 16 vCPUs (Intel Xeon)."]}}